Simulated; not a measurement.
{"formula": "MnNi4Zn3", "space_group": "R-3m", "property": "magnetocrystalline anisotropy and orbital moments", "method": {"name": "r²SCAN with spin–orbit coupling, in the projected form, by second variation, summed by tetrahedra", "program": "dft", "known_error": "On 20 ferromagnetic metals in our tests, given their measured structures and orders, it had the measured easy direction for 16 and the anisotropy constant within a factor of two for 10, but another order can reverse its sign. r²SCAN has no unique form for spins that can tilt. On 60 random magnets with small cells, in the DFT code but with smearing, older PAW data and coarser k-meshes, the spin–orbit part in its multicollinear form, which we trust less, differed from the projected form's by a median of 21%, and had the other sign for 6. In the projected form, second variation came within 10% of self-consistent runs for 56 of the 58 of those that had both."}, "notes": ["The anisotropy is for 0 K, and includes the dipolar energy. We haven't tested the orbital moments against measurements.", "An element's sites are numbered as they come in the structure.", "The remaining notes are on the crystal's structure and ground state.", "r²SCAN can give a metal moments that are too large, or that the real one lacks, and can choose the wrong order."], "values": {"anisotropy_constant_MJ_per_m3": -0.21, "anisotropy_energy_meV_per_magnetic_atom": -0.042, "easy_plane_at_right_angles_to": "c", "direction_is_clear_of_the_k_point_error": true, "field_that_turns_it_out_of_the_plane_T": 0.79, "spin_magnetisation_T": 0.68, "orbital_moments_μB": {"spins along c": {"Mn": 0.016, "Ni1": 0.026, "Ni2": 0.032}, "spins along a": {"Mn": 0.018, "Ni1": 0.027, "Ni2": 0.033}}}, "structure": {"cell": {"a": 4.051, "c": 19.843}, "sites": [["Mn", "3a", 0, 0, 0], ["Ni", "6c", 0, 0, 0.1257], ["Ni", "6c", 0, 0, 0.376], ["Zn", "3b", 0, 0, 0.5], ["Zn", "6c", 0, 0, 0.251]], "relaxed_in": "r²SCAN", "starting_structure": "a calculated one from the Alexandria database"}, "ground_state": {"method": "r²SCAN", "program": "dft", "energy_above_hull_meV_per_atom": 16, "magnetic_order": "ferromagnetic"}, "notes_on_the_results": {"notes": ["Spin–orbit coupling is added to the collinear state by second variation. In r²SCAN the spin moments within atomic spheres are Mn 3.67, Ni1 0.42, Ni2 0.58 μB. The magnetic atoms are taken to be those of Mn and Ni2.", "The spins lie in the plane at right angles to c. Along c they cost 0.042 meV per magnetic atom more, so K = −0.213 MJ/m³, to within about 0.013 from the k-points and how they are summed.", "In meV per magnetic atom, the energy along a less that along c is made of −0.0237 from spin–orbit coupling in second variation with smearing, +0.0008 from removing the smearing and −0.0189 from the dipolar fields between the atoms (without a sample's shape). Half the change in each element's spin–orbit energy is Mn −0.0069, Ni −0.0132, Zn −0.0029. That splits what two elements cause together equally between them, and would add up to the first part if second order were exact.", "Orbital moments are means over a site's atoms, projected on orthogonalised (Löwdin) atomic orbitals, in second variation, and positive where parallel to the atom's spin.", "As a magnet it has no easy axis, and so no magnetic hardness.", "The dipolar part is summed over the spin density of the run without spin–orbit coupling. It leaves out each atom's field on itself, taking an atom to be all the points that lie nearest to it. With touching spheres as the atoms, it would be −0.0188 meV per magnetic atom, in place of −0.0189.", "In its projected form, r²SCAN sees the spin density only along the direction that is being tested, so a tilt of the spins away from that direction has no exchange field.", "The finest k-mesh has 4,000 points. The directions' energies are summed on it by tetrahedra, which have no smearing but converge more slowly with the k-mesh. The density, the spin and orbital moments and the elements' shares have a Gaussian smearing of 0.1 eV. The PAW data and the cutoff, of 528 eV, are the defaults of the DFT code."]}, "run_times": {"this_property": ["r²SCAN single point (8 atoms, 500 k-points, spin-polarised): 35 s on 4 vCPUs (Intel Xeon).", "NumPy and SciPy, dipolar sum over the spin density: 6 s on 4 vCPUs (Intel Xeon).", "r²SCAN single point with force-theorem magnetic anisotropy, continued from the converged state (8 atoms, 500 k-points, 4,000-point k-mesh for the non-self-consistent bands, spin-polarised): 3.9 min on 4 vCPUs (Intel Xeon).", "Together these used 18 vCPU-minutes."]}}